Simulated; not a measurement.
{"formula": "HoV6Sn6", "space_group": "P6/mmm", "property": "surface energy and work function", "of": {"face": "(0 0 0 1)", "terminations": ["2 Sn, with Sn at 1.58 Å beneath it as cut", "Sn, with 3 V at 0.74 Å beneath it as cut"]}, "method": {"name": "r²SCAN on a slab", "program": "our DFT code", "known_error": "In our r²SCAN tests, work functions were 0.2 eV too low on average and up to 0.7 (37 faces of 16 crystals), and five elements' mean surface energies within 21% of measurement; compounds' are untested."}, "notes": ["The surface stress is rough: in our test on one face of a metal, it went from 0.8 to 1.9 N/m with the mesh and the thickness.", "The cut breaks 27.0 Sn–Sn (3.16 to 3.53 Å) and 23.2 V–Sn (2.80 Å) bonds per nm², for the two new faces together.", "The slab's two sides differ, so its energy and stress are their means, and any pair of numbers is in the order of the terminations.", "The slab is bare and stoichiometric. A learned potential (PET-OMat) chose its cut and starting positions, from which r²SCAN relaxed it, with its middle held. A reconstruction may have been missed, and no other thickness was tried.", "The values leave out spin–orbit coupling.", "The remaining notes are on the crystal's structure and ground state.", "Ho is calculated as trivalent, with its 4f electrons held in the core, so their moment and levels are left out. Its PAW file is pslibrary's, regenerated with an added f projector that was set by agreement with VASP.", "r²SCAN puts grey tin, the reference for Sn, about 0.1 eV per atom too far below white tin, the metal (against the real difference in Mehl et al., arXiv:2010.07168). So a metal's formation energy can be about 0.1 eV too high for each Sn atom, as our fit to measured intermetallics also finds, with a wide scatter. That changes its energy above the hull only where elemental Sn is a competing phase.", "The ground state's values with spin–orbit coupling are our DFT code's without it, plus the changes that VASP finds in r²SCAN, since our DFT code can't add it with our PAW files that hold 4f electrons in the core."], "values": {"mean_surface_energy_J_per_m2": 1.39, "work_function_eV": [4.67, 4.91], "mean_tensile_surface_stress_averaged_over_directions_N_per_m": 3.3, "outer_atoms_move_out_from_slab_middle_A": [{"Sn": 0.13}, {"Sn": 0.07}]}, "structure": {"cell": {"a": 5.469, "c": 9.212}, "sites": [["Ho", "1a", 0, 0, 0], ["V", "6i", 0.5, 0, 0.2484], ["Sn", "2c", "1/3", "2/3", 0], ["Sn", "2d", "1/3", "2/3", 0.5], ["Sn", "2e", 0, 0, 0.3286]], "relaxed_in": "r²SCAN", "starting_structure": "a calculated one from the Open Quantum Materials Database", "slab": {"atoms": 26, "thickness_A": 18.4, "surface_cell": {"a": 5.47, "b": 5.47, "gamma": 120.0}}}, "ground_state": {"method": "r²SCAN", "program": "our DFT code", "energy_above_hull_meV_per_atom": 2, "magnetic_order_without_4f_moments": "none"}, "notes_on_the_results": {"notes": ["Another cut of this face gives 1.53 J/m²."]}, "run_times": {"this_property": ["The learned potential PET-OMat, first guess at the structure, which DFT may not use (13 atoms): 9 s on 4 vCPUs (Intel Xeon).", "The learned potential PET-OMat, screening and relaxations of candidate slabs, 3 runs (at most 112 atoms): from 81 s (1 face) to 4.0 min (12 faces) on 16 vCPUs (AMD EPYC), summing to 6.7 min.", "Our DFT code, r²SCAN relaxation in a fixed cell, 2 runs (cell with vacuum): 64 s (26 atoms, 49 k-points, 4 steps) and 3.6 min (39 atoms, 28 k-points, 8 steps) on 4 vCPUs.", "Our DFT code, r²SCAN relaxation in a fixed cell, 2 runs (28 k-points, cell with vacuum, 6 steps): 47 s (52 atoms) and 75 s (39 atoms) on 16 vCPUs (AMD EPYC).", "Our DFT code, r²SCAN single point, 5 runs: from 20 s (13 atoms, 800 k-points) to 4.6 min (39 atoms, 60 k-points, cell with vacuum) on 4 vCPUs, summing to 11 min.", "Our DFT code, r²SCAN single point, 3 runs: from 5 s (52 atoms, 60 k-points, cell with vacuum) to 5 s (39 atoms, 60 k-points, cell with vacuum) on one H100 GPU, summing to 15 s.", "Together these used 3.4 vCPU-hours and 15 s of an H100.", "These runs were for 4 cuts of its faces together."]}}